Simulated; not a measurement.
{"formula": "Sr4Zr4O11", "space_group": "P1", "property": "Bader charges", "method": {"name": "r²SCAN, with Bader's analysis of the density", "program": "our DFT code", "known_error": "In our tests on over 100 crystals, our DFT code's and VASP's mean charges of an element differed by 0.01 e in the median, and by about 0.3 e at most, in perchlorates, where our DFT code's match a calculation with all the electrons."}, "notes": ["Sites are numbered by element in the order of the structure's list, and are given only where an element's atoms differ by 0.05 e or more.", "A Bader charge is not an oxidation state: in a salt it's usually smaller, and in an alloy it also counts how the atoms share the space.", "Our own script averages the atoms' charges, and gives any maximum of the density on a bond between two like atoms of a non-metal or metalloid to those atoms."], "structure": {"cell": {"a": 5.814, "b": 5.828, "c": 8.22, "alpha": 89.85, "beta": 89.99, "gamma": 90.02}, "sites": [["Sr", "1a", 0, 0, 0], ["Sr", "1a", 0.0069, 0.0442, 0.499], ["Sr", "1a", 0.5013, 0.5521, 0.4999], ["Sr", "1a", 0.5124, 0.4985, 0.0065], ["Zr", "1a", 0.0032, 0.5232, 0.7533], ["Zr", "1a", 0.0079, 0.5227, 0.2521], ["Zr", "1a", 0.5043, 0.0225, 0.7543], ["Zr", "1a", 0.5052, 0.0242, 0.253], ["O", "1a", 0.0782, 0.5422, 0.0039], ["O", "1a", 0.2235, 0.8064, 0.2934], ["O", "1a", 0.2296, 0.7948, 0.7117], ["O", "1a", 0.2938, 0.31, 0.289], ["O", "1a", 0.4327, 0.0345, 0.0045], ["O", "1a", 0.5735, 0.014, 0.5061], ["O", "1a", 0.7272, 0.7453, 0.7972], ["O", "1a", 0.7224, 0.7385, 0.2227], ["O", "1a", 0.7749, 0.2488, 0.7937], ["O", "1a", 0.7926, 0.2374, 0.2154], ["O", "1a", 0.9391, 0.5, 0.5057]], "relaxed_in": "r²SCAN", "starting_structure": "a calculated one from the Open Quantum Materials Database"}, "values": {"mean_charges_e": {"Sr": 1.57, "Zr": 2.34, "O": -1.42}, "charges_of_unlike_sites_e": {"Zr1": 2.04, "Zr2": 2.64, "Zr3": 2.04, "Zr4": 2.64}, "mean_basin_volumes_Å3": {"Sr": 16.9, "Zr": 12.9, "O": 14.5}}, "ground_state": {"method": "r²SCAN", "program": "our DFT code", "energy_above_hull_meV_per_atom": 58, "magnetic_order": "none"}, "notes_on_the_results": {"notes": ["The remaining notes are on the crystal's structure and ground state.", "At its size, the gap in r²SCAN is typically 20 to 40% too narrow, by our tests, and can be under half the real one."]}, "run_times": {"this_property": ["Our DFT code, r²SCAN single point with Bader charges (19 atoms, 150 k-points): 29 s on 16 vCPUs (AMD EPYC)."]}}